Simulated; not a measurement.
{"formula": "Sr2MgNpS5", "space_group": "Cmc2_1", "property": "magnetic ground state among collinear orders", "method": {"name": "r²SCAN", "program": "dft", "known_error": "On compounds of Ce, Yb and the actinides in our tests, it told rightly whether a magnet has a net moment or is an antiferromagnet in 29 of 41, and gave moments to 30 of 43 that have no magnetic order."}, "notes": ["The moments are spins alone, and a site's is that within a sphere whose radius is about 0.4 of its atom's shortest bond.", "A label such as S1 counts that element's sites, in the structure's order.", "The values with spin–orbit coupling rest on a further run, with no atom moved and the spins started along c. All the others leave it out. A small change in an actinide's spin doesn't show that the coupling matters little.", "A partly filled 5f shell has several states in r²SCAN, and a calculation can end in one that is up to 0.1 eV per atom above the lowest, with another gap and another ranking of the magnetic orders.", "The moments on neptunium are the spins alone, without the orbital moment, which opposes the spin and is usually as large or larger. The real moments on neptunium, and their order, may be quite different, or they may vanish.", "The fillings of the 5f orbitals in these states weren't compared, so some of the difference between them may not be a coupling of the spins.", "r²SCAN puts the filled 5f levels of neptunium too high and the empty ones too low, so the real gap may be much wider than r²SCAN's.", "With spin–orbit coupling a gap in r²SCAN is usually too narrow, so it needn't be nearer the real one than the gap without."], "caution": "Some of these results are doubtful; see the notes after them.", "structure": {"cell": {"a": 4.091, "b": 17.038, "c": 12.618}, "sites": [["Sr", "4a", 0, 0.1036, 0], ["Sr", "4a", 0, 0.1272, 0.3853], ["Mg", "4a", 0, 0.4782, 0.2259], ["Np", "4a", 0, 0.2131, 0.6746], ["S", "4a", 0, 0.0587, 0.6353], ["S", "4a", 0, 0.2809, 0.0307], ["S", "4a", 0, 0.3044, 0.314], ["S", "4a", 0, 0.3701, 0.6858], ["S", "4a", 0, 0.4971, 0.9114]], "relaxed_in": "r²SCAN", "starting_structure": "a calculated one from the Alexandria database"}, "values": {"magnetic_order": "antiferromagnetic", "kind_of_order_is_decided_in_this_method": true, "net_moment_μB_per_formula_unit": 0.0, "site_moments_μB": {"Np": [2.92, -2.92], "S1": [0.03, -0.03], "S4": [0.03, -0.03]}, "with_spin_orbit": {"sizes_of_spin_moments_μB": {"Np": 2.76}}, "without_it_on_the_same_k_points": {"sizes_of_spin_moments_μB": {"Np": 2.92}}, "list_of_orders": [{"order": "the ground state's order (spins opposed in all of the Np–Np pairs at 4.09 Å, half at 6.76 Å and half at 8.76 Å)", "energy_meV_per_magnetic_atom": -133}, {"order": "spins opposed in none of the Np–Np pairs at 4.09 Å, none at 6.76 Å and all at 8.76 Å", "energy_meV_per_magnetic_atom": -0.1}, {"order": "parallel spins", "energy_meV_per_magnetic_atom": 0}, {"order": "spins opposed in none of the Np–Np pairs at 4.09 Å, half at 6.76 Å and all at 8.76 Å", "energy_meV_per_magnetic_atom": 0.1}]}, "ground_state": {"method": "r²SCAN", "program": "dft", "energy_above_hull_meV_per_atom": 31}, "notes_on_the_results": {"notes": ["By their coarse meshes of k-points, the list's energies can be several meV off.", "Spins are opposed in all of the Np–Np pairs at 4.09 Å. The spins form (110) layers 1.7 to 2.3 Å apart, two up and two down.", "This is the lowest state found from eight collinear starts. The list's distances and energies, per Np, are from rougher runs with fewer k-points, on the structure relaxed from parallel spins. With the two compared states relaxed and with the full k-points, this state lies 140 meV per Np below parallel spins. The list leaves out further states, from +0.3 up.", "The ground state's band edges weren't searched for again with spin–orbit coupling, so its gap with that may be too wide."]}}